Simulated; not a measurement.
{"material": "amorphous Hf₅₂La₃₉Mg₉ oxynitride with 35% N", "family": "amorphous high-κ oxides", "design": {"base": "Hf", "second": "Mg", "second_percent": 9, "third": "La", "third_percent": 39, "fourth": null, "fourth_percent": 0, "nitrogen": 35}, "nominal_atomic_percent": {"Hf": 21.14, "La": 15.86, "Mg": 3.66, "N": 20.77, "O": 38.57}, "method": "One cell of this glass, which learned potentials quenched from the melt and DFT then relaxed. One cell's values scatter about the glass's. Springs kept the hot anions from pairing. So fast a quench leaves more disorder than a real glass has, and the composition may really crystallise or unmix. VASP then calculated the cells in r²SCAN+rVV10 at one k-point, without spin. A cell counts as relaxed if no force is over 0.15 eV/Å. A learned potential proposes how the ions follow a strain or a field, and directions in which it slides are pinned. That can leave one cell's modulus a fifth too high. The moduli are Voigt's averages, an upper bound. Neighbours are counted within 1.32 times the cation's usual distance to its three nearest anions, and their means are over the cations. The mean bond length averages each kind of bond's median. The formation energy is from the elements' crystals and molecules, whose runs had their own cutoff and k-meshes, with no correction. The electrons' responses are plain r²SCAN's. The spectrum is of independent electrons on a finer mesh, with the empty bands raised by HSE06's shift. Tauc's line is fitted where α is 30,000 to 200,000 per cm, and no gap is given where it ends well below the cells' lowest transitions. The index is at 633 nm, from ε∞ in a finite field, with that spectrum's dispersion.", "check_against_measurements": {"summary": "Against measurements on dense films and bulk glasses of oxides and oxynitrides, this method's mean error, and its root-mean-square error in a change, were: density 1% low and 5% (45 cases); Young's modulus 18% low and 21% (29 cases); index 1% high and 3% (34 cases); dielectric constant κ 3% low and 37% (76 cases); Tauc gap 13% low and 23% (31 cases, and 1 with no value). Over amorphous materials of all sorts, they were 1% high and 2% for 50 bond lengths, and 1% high and 13% for 53 coordination numbers. No formation energy or thermal conductivity was compared.", "properties": {"density": {"bar": "met", "least_change_taken_as_resolved": "12%"}, "Young's modulus": {"bar": "missed, with an error in a change of 21% (23% among films), against a bar of 11% and 64% for predicting no change", "least_change_taken_as_resolved": "26%"}, "refractive index": {"bar": "missed, with an error in a change of 4.1% among films, against a bar of 3.5% and 19% for predicting no change", "least_change_taken_as_resolved": "7%"}, "dielectric constant κ": {"bar": "missed, with an error in a change of 37% (45% among films), against a bar of 15% and 90% for predicting no change", "least_change_taken_as_resolved": "57%"}, "Tauc gap": {"bar": "missed, with an error in a change of 23%, against a bar of 9% and 39% for predicting no change", "least_change_taken_as_resolved": "26%"}, "mean bond length": {"bar": "missed, with an error in a change of 2.7% among films, against a bar of 2% and 22% for predicting no change", "least_change_taken_as_resolved": "4%"}, "mean coordination number": {"bar": "missed, with an error in a change of 13% (15% among films), against a bar of 10% and 69% for predicting no change", "least_change_taken_as_resolved": "17%"}}}, "known_limit": "In the comparison with measurements, five of nine films with much La or Zr had a calculated κ of 1.6 to 1.8 times the measured one, though two of LaLuO₃ had a third too little. So a rise in κ that comes from adding either may not be real.", "atoms_in_the_cell": {"Hf": 22, "La": 16, "Mg": 4, "N": 22, "O": 39}, "density_g_per_cm3": 7.832, "youngs_modulus_gpa": 117.871, "mean_coordination": 6.095, "mean_bond_length_angstrom": 2.312, "formation_energy_ev_per_atom": -2.907, "static_dielectric_constant": 24.126, "refractive_index": 2.3, "tauc_gap_ev": 3.474, "bulk_modulus_gpa": 108.379, "shear_modulus_gpa": 44.691, "electronic_dielectric_constant": 5.0, "hse06_gap_between_levels_at_gamma_ev": 3.398, "failures": [], "structure_from_the_learned_potential": {"cubic_cell_side_angstrom": 11.513, "positions_angstrom": {"Hf": [[10.871, 8.802, 3.951], [7.009, 9.6, 7.543], [6.913, 0.785, 10.037], [0.43, 1.597, 10.112], [4.435, 1.772, 4.407], [3.599, 7.135, 9.174], [5.544, 3.974, 9.82], [4.778, 9.832, 10.459], [9.691, 8.015, 6.914], [1.869, 10.729, 4.105], [7.961, 5.418, 6.892], [2.566, 2.164, 1.821], [5.344, 7.077, 0.763], [4.47, 10.78, 2.115], [3.692, 1.412, 10.157], [2.235, 1.111, 7.111], [7.465, 4.799, 1.108], [2.4, 8.482, 0.826], [11.088, 5.795, 4.537], [5.646, 2.11, 0.99], [2.82, 4.838, 11.452], [8.739, 1.854, 0.841]], "La": [[2.136, 7.708, 5.961], [3.741, 5.464, 3.442], [6.565, 1.935, 6.94], [1.522, 9.934, 8.739], [10.286, 1.613, 6.874], [8.271, 10.922, 4.207], [7.687, 6.877, 3.75], [9.668, 10.478, 9.581], [11.019, 4.506, 1.273], [1.56, 4.297, 8.191], [7.645, 6.972, 9.822], [9.025, 3.672, 9.461], [8.478, 3.189, 4.067], [7.617, 9.738, 0.95], [11.254, 6.947, 9.815], [11.229, 11.43, 1.668]], "Mg": [[10.246, 7.989, 1.129], [5.465, 7.02, 6.303], [4.267, 10.815, 6.105], [1.244, 3.201, 4.431]], "N": [[5.358, 2.0, 9.117], [5.23, 0.232, 11.498], [2.207, 2.159, 8.965], [4.367, 1.36, 2.35], [7.232, 2.959, 2.017], [9.527, 6.283, 8.195], [11.26, 7.545, 5.665], [4.121, 3.152, 0.14], [3.695, 5.083, 9.536], [2.405, 10.307, 1.942], [8.439, 0.145, 11.388], [6.879, 4.755, 8.532], [10.553, 2.432, 0.062], [3.325, 6.518, 1.057], [2.189, 10.606, 6.336], [7.346, 7.633, 7.175], [7.24, 2.786, 10.957], [9.747, 9.562, 2.249], [4.831, 9.075, 0.939], [6.676, 10.13, 9.51], [4.056, 1.396, 6.372], [2.837, 8.694, 10.355]], "O": [[8.697, 3.488, 6.805], [5.35, 7.708, 10.213], [11.12, 3.007, 8.74], [9.201, 5.678, 5.2], [6.558, 5.617, 5.395], [8.922, 9.993, 7.338], [9.421, 8.38, 10.797], [0.971, 4.915, 10.627], [8.333, 1.184, 8.591], [4.244, 8.012, 7.521], [1.745, 6.822, 8.282], [1.488, 8.759, 3.959], [11.014, 3.856, 3.704], [3.561, 11.096, 9.278], [6.476, 10.592, 2.777], [0.543, 7.815, 0.457], [1.511, 5.311, 5.039], [9.004, 8.705, 4.904], [6.21, 10.803, 6.209], [11.013, 8.778, 8.376], [11.317, 10.787, 4.218], [1.43, 1.244, 3.217], [6.131, 5.451, 11.192], [3.98, 11.086, 4.171], [4.114, 7.089, 4.874], [6.191, 2.514, 4.724], [10.851, 6.914, 2.892], [8.556, 1.198, 5.474], [7.401, 7.375, 1.105], [1.828, 4.046, 1.674], [3.171, 3.223, 3.895], [9.332, 1.162, 2.657], [9.098, 5.255, 11.309], [1.039, 2.424, 6.216], [0.084, 11.15, 10.747], [8.758, 5.177, 2.573], [1.923, 1.413, 0.086], [0.18, 0.389, 8.313], [5.87, 5.739, 2.349]]}}, "structure_relaxed_by_dft": {"cubic_cell_side_angstrom": 11.503, "positions_angstrom": {"Hf": [[10.862, 8.754, 3.95], [7.01, 9.641, 7.529], [6.905, 0.819, 10.027], [0.435, 1.625, 10.115], [4.367, 1.766, 4.439], [3.619, 7.142, 9.158], [5.544, 3.989, 9.786], [4.763, 9.845, 10.461], [9.686, 8.043, 6.925], [1.832, 10.701, 4.144], [7.934, 5.447, 6.831], [2.539, 2.187, 1.836], [5.36, 7.08, 0.72], [4.435, 10.756, 2.155], [3.675, 1.429, 10.163], [2.203, 1.052, 7.171], [7.483, 4.738, 0.995], [2.413, 8.42, 0.862], [11.084, 5.728, 4.658], [5.626, 2.086, 1.032], [2.813, 4.837, 11.434], [8.767, 1.862, 0.83]], "La": [[2.126, 7.687, 5.991], [4.043, 5.357, 3.46], [6.553, 2.033, 6.932], [1.513, 9.875, 8.772], [10.228, 1.536, 6.869], [8.285, 10.893, 4.202], [7.835, 6.877, 3.593], [9.668, 10.508, 9.581], [11.043, 4.613, 1.287], [1.543, 4.311, 8.068], [7.661, 7.011, 9.802], [9.048, 3.714, 9.396], [8.473, 3.179, 4.032], [7.57, 9.764, 0.933], [11.242, 6.912, 9.811], [11.243, 11.421, 1.672]], "Mg": [[10.211, 7.991, 1.092], [5.481, 7.107, 6.243], [4.249, 10.794, 6.116], [1.211, 3.158, 4.498]], "N": [[5.36, 1.998, 9.123], [5.25, 0.232, 11.494], [2.204, 2.189, 8.975], [4.329, 1.357, 2.371], [7.225, 2.947, 2.028], [9.508, 6.26, 8.137], [11.228, 7.539, 5.676], [4.129, 3.168, 0.162], [3.7, 5.102, 9.518], [2.383, 10.243, 1.97], [8.453, 0.166, 11.364], [6.827, 4.685, 8.409], [10.564, 2.469, 0.064], [3.381, 6.48, 1.091], [2.176, 10.535, 6.353], [7.35, 7.657, 7.203], [7.27, 2.852, 10.965], [9.712, 9.522, 2.268], [4.826, 9.059, 0.948], [6.677, 10.159, 9.501], [4.02, 1.392, 6.402], [2.837, 8.671, 10.376]], "O": [[8.7, 3.5, 6.762], [5.356, 7.75, 10.191], [11.106, 2.989, 8.698], [9.174, 5.57, 5.124], [6.561, 5.759, 5.284], [8.918, 10.042, 7.296], [9.416, 8.408, 10.764], [0.97, 4.927, 10.583], [8.322, 1.185, 8.576], [4.251, 8.04, 7.496], [1.751, 6.88, 8.306], [1.469, 8.737, 3.991], [11.067, 3.886, 3.664], [3.53, 11.1, 9.29], [6.452, 10.558, 2.805], [0.544, 7.704, 0.499], [1.344, 5.122, 5.524], [8.977, 8.671, 4.898], [6.186, 10.79, 6.171], [10.979, 8.768, 8.375], [11.271, 10.753, 4.237], [1.415, 1.211, 3.206], [6.183, 5.497, 11.095], [3.943, 11.072, 4.189], [4.046, 7.001, 4.879], [6.061, 2.663, 4.733], [10.822, 6.852, 2.961], [8.469, 1.222, 5.451], [7.421, 7.413, 1.063], [1.831, 4.065, 1.644], [3.104, 3.226, 3.911], [9.345, 1.161, 2.65], [9.139, 5.332, 11.203], [0.979, 2.256, 6.199], [0.084, 11.152, 10.766], [8.819, 5.105, 2.429], [1.928, 1.413, 0.096], [0.202, 0.376, 8.337], [5.984, 5.71, 2.263]]}}, "run_times": ["melt and quench on the learned potential PET-MAD-S 1.6 (with VASP's single points, to correct its pressure), 6 runs (98 to 103 atoms): 8,818 to 9,963 s each on 4 vCPUs (AMD EPYC).", "r²SCAN+rVV10 relaxation in VASP, 6 runs (98 to 103 atoms): 581 to 7,663 s each on 16 vCPUs (AMD EPYC, Intel Xeon).", "r²SCAN response to a field in VASP, 4 runs (98 to 103 atoms): 3,011 to 3,981 s each on 16 vCPUs (AMD EPYC).", "r²SCAN+rVV10 force constants in VASP, 4 runs (98 to 103 atoms): 699 to 2,504 s each on 16 vCPUs (AMD EPYC, Intel Xeon).", "r²SCAN+rVV10 elastic constants in VASP, 6 runs (98 to 103 atoms): 1,733 to 3,106 s each on 16 vCPUs (AMD EPYC, Intel Xeon).", "HSE06 levels in VASP, 4 runs (98 to 103 atoms): 375 to 647 s each on 16 vCPUs (AMD EPYC, Intel Xeon).", "r²SCAN optical spectrum in VASP, 4 runs (98 to 103 atoms): 1,042 to 1,491 s each on 16 vCPUs (AMD EPYC, Intel Xeon)."]}